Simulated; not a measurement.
{"property": "charge levels of a point defect", "host": "monoclinic HfO₂", "formula": "HfO2", "space_group": "P2_1/c", "defect": "an interstitial O", "symbol": "O_i", "method": "The defects' values and the gaps are calculated by DFT, and not measured. The main ones are the hybrid HSE06's, with PBE0's and r²SCAN's beside them where those were obtained. The program is the DFT code, a plane-wave PAW code, at 420 eV, with one mean-value k-point in each supercell. In every functional the cell is held at r²SCAN's lattice, and the host's sites and the distances between them are r²SCAN's. At each charge r²SCAN relaxed many starts in the small cell (sites, bonds made or broken, spins and random moves), and the best of those in the main cell. HSE06 then relaxed the best few at the charges that might be stable, with further starts where a carrier might settle on one atom. PBE0, whose gap is wider, relaxed HSE06's lowest states again. Charged cells have Kumagai and Oba's correction (Phys. Rev. B 89, 195205), by our own code, with the static permittivity. Band edges are the perfect crystal's in the same functional, a hybrid's from a coarse mesh plus r²SCAN's change to a fine one, and they aren't shifted to the measured gap. As a check of the size, r²SCAN's lowest structures were relaxed again in the large cell. There is no spin–orbit coupling, dispersion term or vibrational energy. Each run's spin is collinear and fixed. Open shells with no net spin were tried only on dangling bonds in a covalent crystal, or where some moments had turned over by themselves. Holes on separate anions were mostly tried only with parallel spins, so their net spin is undecided.", "known_error": "Against 60 measured levels of pairs, most of them in Si and none a deep one in an oxide, this method's HSE06 missed by 0.09 eV on average and by at most 0.42, so close levels or spins may be in the wrong order, and 14 of the 60 came out metastable or at or beyond a band's edge. Against 18 measured binding energies HSE06 missed by 0.21 eV on average and by at most 0.74, nearly always binding too strongly. Other functionals' values weren't checked against measurements. Levels in wide-gap oxides and nitrides are probably less sure, since they move with the share of exact exchange. The large cell moved about 95% of r²SCAN's levels and bindings by 0.09 eV or less, though it tends to move a layered host's further. Searching 61 defects again, with three times the random moves, found a lower state in HSE06 for 5 of them, by 0.2 to 0.5 eV, and at 7 of 183 stable charges.", "definitions": "Each charge has the lowest sites, shape and spin that were found for it, so a level may join states on unlike sites. Levels are thermodynamic. Stable charges, structures and unlabelled values are HSE06's. A level at or just beyond an edge is of a localised state, and may lie inside the real gap, above all where HSE06's is too narrow. Another functional's values are for the same charges, from its own valence band, and may lie outside its own gap. They're left out where no such state was obtained in it, or its lowest isn't counted. A state isn't counted if a carrier has over 30% of its weight spread on the far half of the atoms, so shallow, hydrogen-like levels are missing, and such a donor or acceptor shows as charged across the gap. Nor is one in which the host breaks down at an extreme charge, by joining its anions with more holes than the parts bring or by further atoms leaving their sites, though most that have a milder charge's shape do count, as do most pairs with v_O at +2. Such states weren't searched in full. A state's energy is its cell's less the perfect cell's, with its electrons exchanged at the valence band's top and no reservoir for its atoms. Its nearest atoms are in Å from its middle. An atom's moment is the spin in its share of the cell, which can be a neighbour's dangling bond's. A small v is a vacancy.", "band_gap_eV": {"HSE06": 5.69, "PBE0": 6.45, "r2SCAN": 4.59}, "stable_charges_in_HSE06": [2, 1, 0, -2], "charge_transition_levels": [{"transition": "(+2/+1)", "above_valence_band_eV": {"HSE06": 0.89, "PBE0": 1.28, "r2SCAN": -0.01, "r2SCAN_in_the_large_cell": -0.01}, "below_conduction_band_in_HSE06_eV": 4.79}, {"transition": "(+1/0)", "above_valence_band_eV": {"HSE06": 0.91, "PBE0": 1.28, "r2SCAN": 0.31, "r2SCAN_in_the_large_cell": 0.32}, "below_conduction_band_in_HSE06_eV": 4.78}, {"transition": "(0/-2)", "above_valence_band_eV": {"HSE06": 2.48, "PBE0": 2.87, "r2SCAN": 1.65, "r2SCAN_in_the_large_cell": 1.66}, "below_conduction_band_in_HSE06_eV": 3.2}], "levels_of_metastable_charges_between": [{"transition": "(0/-1)", "above_valence_band_eV": {"HSE06": 2.88, "PBE0": 3.26, "r2SCAN": 1.93, "r2SCAN_in_the_large_cell": 1.95}, "below_conduction_band_in_HSE06_eV": 2.81}, {"transition": "(-1/-2)", "above_valence_band_eV": {"HSE06": 2.09, "PBE0": 2.47, "r2SCAN": 1.38, "r2SCAN_in_the_large_cell": 1.37}, "below_conduction_band_in_HSE06_eV": 3.6}], "states": [{"method": "HSE06", "charge": 2, "stable_for_fermi_levels_eV": [0.0, 0.89], "net_spin_μB": 0, "structure": "One O lies between the sites, with 2 O at 1.43 to 1.44 Å and 2 Hf at 2.28 to 2.62 Å.", "energy_eV": {"HSE06": -564.576}, "of_which_Kumagai_Oba_correction_eV": 0.492, "nearest_atoms": ["O 0.00 0.00 0.00", "O 0.34 -1.32 -0.42", "O -0.04 0.87 -1.14", "Hf 1.98 0.04 -1.14", "O 0.06 -0.74 2.30", "O -0.51 1.99 1.31", "Hf -1.64 0.40 2.00", "O -2.33 -1.09 0.58", "O 2.40 1.48 0.32", "O 2.74 -1.07 0.54"], "next_state_found": {"method": "HSE06", "higher_by_eV": {"HSE06": 0.08}, "net_spin_μB": 0, "structure": "One O lies between the sites, with 2 O at 1.42 to 1.43 Å and 3 Hf at 2.44 to 2.68 Å."}}, {"method": "HSE06", "charge": 1, "stable_for_fermi_levels_eV": [0.89, 0.91], "net_spin_μB": 1, "structure": "One O lies between the sites, with 1 O at 1.36 Å and 3 Hf at 2.17 to 2.77 Å. Its largest moments, in μB, are 0.55 on O, 0.19 on O, 0.15 on O and 0.10 on O.", "energy_eV": {"HSE06": -563.681}, "of_which_Kumagai_Oba_correction_eV": 0.159, "nearest_atoms": ["O 0.00 0.00 0.00", "O 0.27 -1.23 -0.52", "Hf 1.70 0.37 -1.29", "O -0.04 1.48 -1.63", "O -0.08 -0.56 2.23", "O -0.56 2.17 1.12", "Hf -1.73 0.63 1.83", "O -2.45 -0.87 0.45", "O 2.61 -0.80 0.41", "Hf 1.18 -2.01 1.50", "O 2.29 1.76 0.18", "Hf -1.50 -2.46 -0.78"], "next_state_found": {"method": "HSE06", "higher_by_eV": {"HSE06": 0.1}, "net_spin_μB": 1, "structure": "One O lies between the sites, with 1 O at 1.36 Å and 3 Hf at 2.28 to 2.83 Å. Its largest moments, in μB, are 0.51 on O, 0.23 on O and 0.20 on O."}}, {"method": "HSE06", "charge": 0, "stable_for_fermi_levels_eV": [0.91, 2.48], "net_spin_μB": 0, "structure": "One O lies 0.77 Å from a 3-fold site of O, with 1 O at 1.45 Å and 3 Hf at 2.18 to 2.45 Å.", "energy_eV": {"HSE06": -562.775}, "of_which_Kumagai_Oba_correction_eV": 0, "nearest_atoms": ["O 0.00 0.00 0.00", "O -0.63 1.01 0.83", "Hf -2.08 -0.61 0.20", "Hf 0.87 2.06 -0.30", "Hf 0.42 -0.16 2.41", "O -0.99 -2.25 -0.46", "O 1.93 0.96 1.40", "O 1.51 -1.76 1.22", "O 0.13 1.44 -2.19", "O -1.29 -1.23 2.06", "O 2.43 0.90 -1.22", "O 1.90 -1.62 -1.41"]}, {"method": "HSE06", "charge": -1, "stable_for_fermi_levels_eV": null, "net_spin_μB": 1, "structure": "One O lies between the sites, with 5 O at 2.04 to 2.63 Å and 3 Hf at 2.10 to 2.35 Å. Its largest moments, in μB, are 0.60 on O and 0.38 on O.", "energy_eV": {"HSE06": -559.898}, "of_which_Kumagai_Oba_correction_eV": 0.017}, {"method": "HSE06", "charge": -2, "stable_for_fermi_levels_eV": [2.48, 5.69], "net_spin_μB": 0, "structure": "One O lies between the sites, with 3 Hf at 2.07 to 2.17 Å and 5 O at 2.33 to 2.60 Å. Of the host's other atoms, these have drawn together: Hf–O from 3.73 to 2.78 Å.", "energy_eV": {"HSE06": -557.811}, "of_which_Kumagai_Oba_correction_eV": 0.193, "nearest_atoms": ["O 0.00 0.00 0.00", "Hf -1.80 0.39 0.95", "Hf 0.63 -1.94 0.53", "Hf 1.05 0.10 -1.89", "O -0.73 -1.17 1.88", "O 0.17 -1.74 -1.62", "O -1.08 2.25 0.37", "O 1.89 1.64 -0.61", "O 2.39 -0.96 -0.38", "O -0.58 1.25 -2.32", "O -2.75 -0.98 -0.41", "O 1.40 1.66 2.01"]}, {"method": "HSE06", "charge": -4, "stable_for_fermi_levels_eV": null, "net_spin_μB": 0, "structure": "One O lies between the sites, with 4 Hf at 2.12 to 2.49 Å and 5 O at 2.28 to 2.72 Å. Of the host's other atoms, these have drawn together: Hf–O from 3.57 to 2.77 Å.", "energy_eV": {"HSE06": -545.2}, "of_which_Kumagai_Oba_correction_eV": 1.002}], "search": {"charges_tried": [-4, -3, -2, -1, 0, 1, 2], "r2SCAN_relaxations_in_the_small_cell": 514, "r2SCAN_relaxations_in_the_main_cell": 41, "HSE06_relaxations": 27}, "host_crystal": {"lattice": "relaxed in r²SCAN", "primitive_cell_Å": ["5.1140 0.0000 -0.0063", "0.0000 5.1815 0.0000", "-0.8642 0.0000 5.2243"], "atoms_Å": ["Hf 0.8923 0.2168 1.5230", "Hf 3.3574 4.9648 3.6950", "Hf 3.7896 2.8075 1.0828", "Hf 0.4602 2.3740 4.1351", "O -0.1845 3.8465 2.7241", "O 4.4343 1.3350 2.4938", "O 4.0022 1.2557 5.1060", "O 0.2476 3.9258 0.1120", "O 1.6318 0.8613 3.4243", "O 2.6180 4.3202 1.7937", "O 2.1859 3.4521 4.4058", "O 2.0639 1.7294 0.8121"], "static_permittivity_in_r2SCAN_xx_yy_zz": [19.8, 18.3, 15.0], "supercells": {"small": {"atoms": 96, "nearest_image_Å": 10.6}, "main": {"atoms": 144, "nearest_image_Å": 12.4, "matrix": [[-1, 2, -1], [1, 2, 1], [2, -1, -1]], "k_point": [0.23, -0.23, -0.208]}, "large": {"atoms": 288, "nearest_image_Å": 15.9}}}, "notes_on_the_results": {"notes_with_values_in_HSE06_unless_they_name_another_method": ["In HSE06 the host traps a hole by itself, 0.10 eV from the band's edge, so a further one that a defect holds no more than 0.05 eV deeper isn't counted."]}, "run_times": ["search of many r²SCAN relaxations, four at a time, in the small cell, 7 runs (97 atoms): 2,075 to 6,093 s each on 16 vCPUs (AMD EPYC).", "r²SCAN relaxation, in the main cell, 42 runs: 76 to 653 s each on 8 vCPUs (AMD EPYC).", "HSE06 band edges, in the primitive cell (12 atoms): 17 s on 32 vCPUs (AMD EPYC).", "r²SCAN band edges, in the primitive cell, 2 runs (12 atoms): 8 to 42 s each on 32 vCPUs (AMD EPYC).", "HSE06 relaxation, in the main cell, 28 runs: 7 to 36 s each on one H100.", "r²SCAN relaxation, in the large cell: 94 s on 32 vCPUs (AMD EPYC).", "r²SCAN relaxation, in the large cell, 5 runs: 7 to 12 s each on one H100.", "PBE0 relaxation, in the main cell, 6 runs: 6 to 10 s each on one H100.", "PBE0 band edges, in the primitive cell (12 atoms): 15 s on 32 vCPUs (AMD EPYC)."]}